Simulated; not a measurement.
{"formula": "Ra2Zn2Sb2O", "space_group": "P6_3/mmc", "property": "electric field gradients and quadrupole couplings", "method": {"name": "r²SCAN+rVV10", "program": "dft", "known_error": "In our tests on 74 crystals, 83 quadrupole couplings of various elements lay typically 10% from the measured ones, and within 25% four times in five, though small ones can be far off."}, "notes": ["The gradients are for atoms at rest. Vzz is the tensor's principal value of largest size. A coupling is the size of eQVzz/h, for the isotope's tabulated quadrupole moment Q (Stone, IAEA, INDC(NDS)-0833, 2021). A site's number counts its element's sites in the structure's order.", "Spin–orbit coupling is left out, which can move the gradients at and beside Sb. In our tests it moved some heavy elements' by next to nothing, and Bi's in Bi₂Se₃ by over half.", "We haven't compared a gradient at Ra1 and Ra2 with measurement, so the known error doesn't cover it.", "The remaining notes are on the crystal's structure and ground state.", "Nearly all the compounds of Ra from which the hull is built are copies of like elements' compounds, so a missing competing phase is likelier than usual.", "The gap of an oxide of Zn, Cd, In or tetravalent Sn in r²SCAN+rVV10 is often half the real one.", "With spin–orbit coupling a gap in r²SCAN+rVV10 is usually too narrow, so it needn't be nearer the real one than the gap without."], "structure": {"cell": {"a": 4.661, "c": 20.528}, "sites": [["Ra", "2a", 0, 0, 0], ["Ra", "2b", 0, 0, 0.25], ["Zn", "4f", "1/3", "2/3", 0.1508], ["Sb", "4f", "1/3", "2/3", 0.6154], ["O", "2c", "1/3", "2/3", 0.25]], "relaxed_in": "r²SCAN+rVV10", "starting_structure": "a guess, made by putting other elements into another crystal's structure, with its cell estimated from like compounds, by learned potentials and a fit to DFT's volumes"}, "values": {"sites": {"Ra1": {"Vzz_1e21_V_per_m2": -2.74, "asymmetry": 0.0}, "Ra2": {"Vzz_1e21_V_per_m2": 40.5, "asymmetry": 0.0}, "Zn": {"Vzz_1e21_V_per_m2": -1.6, "asymmetry": 0.0, "isotope": "67Zn", "quadrupole_coupling_size_MHz": 4.72, "highest_NQR_line_MHz": 1.42}, "Sb": {"Vzz_1e21_V_per_m2": -20.7, "asymmetry": 0.0, "Vzz_axis": "along c", "isotope": "121Sb", "quadrupole_coupling_size_MHz": 272, "highest_NQR_line_MHz": 81.5}, "O": {"Vzz_1e21_V_per_m2": 10.7, "asymmetry": 0.0, "isotope": "17O", "quadrupole_coupling_size_MHz": 6.6, "highest_NQR_line_MHz": 1.98}}}, "ground_state": {"method": "r²SCAN+rVV10", "program": "dft", "energy_above_hull_meV_per_atom": 0, "magnetic_order": "none"}, "notes_on_the_results": {"notes": ["By Löwdin's projections, Sb's p orbital along the axis of Vzz holds 1.44 electrons, and the two across it 1.35 each on average. These counts move charge from anions to cations, so they compare only between sites with like neighbours, and to about 0.03 electron. In our tests an imbalance of under 0.2 electron followed the gradient poorly."]}, "run_times": {"this_property": ["r²SCAN+rVV10 single point with electric field gradients (14 atoms, 128 k-points): 71 s on 4 vCPUs (Intel Xeon).", "r²SCAN+rVV10 single point (14 atoms, 128 k-points): 89 s on 4 vCPUs (Intel Xeon).", "Together these used 11 vCPU-minutes."]}}